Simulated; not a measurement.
{"formula": "FeRuRh2", "space_group": "P4/mmm", "property": "relaxed structure and formation energy", "method": {"name": "r²SCAN", "program": "dft", "known_error": "On magnetic metals in our tests, it missed measured formation enthalpies by 0.08 eV per atom and volumes by 2% on average. Its competing phases and elements may have used any of our builds. Put on one zero, their energies agreed within 0.13 meV per atom in nine of ten, but about one magnetic run in fifty ended in another state."}, "notes": ["A learned potential took the relaxation's first steps, and DFT finished it. No distortion of lower symmetry was looked for, except any that an order of spins or orbitals brings, so the crystal may be unstable against one.", "The hull is built from a list of measured and predicted phases of these elements, in the same method. Most of those were relaxed by a learned potential and then loosely by DFT, which in a few left the potential's cell as it was.", "In our tests the cohesive energies of 22 transition metals missed by 0.4 eV per atom on average, and a compound carries its elements' errors in proportion.", "The states at the Fermi level are averaged over about 0.1 eV.", "The formation energy is relative to ferromagnetic bcc Fe, hcp Ru and fcc Rh.", "Our list of phases has no other structure of this formula, so none was compared.", "r²SCAN puts the magnetic metals Cr, Fe and Co too low in energy beside many of their compounds, so one that has been made can seem unstable, most of all where that element is among its competing phases. In our tests, the formation energies of CoSb, Co₂P, Zr₂Co, HfCo₂, FeGe, FeSi and Cr₃Si lay about 0.1 to 0.2 eV per atom above measured ones, but those of Pt's alloys with Cr or Fe (CrPt₃, FePt, FePt₃ and Fe₃Pt) lay about as far below.", "r²SCAN can give a metal moments that are too large, or that the real one lacks, and can choose the wrong order."], "caution": "Some of these results are doubtful; see the notes after them.", "structure": {"cell": {"a": 2.697, "c": 7.34}, "sites": [["Fe", "1a", 0, 0, 0], ["Ru", "1b", 0, 0, 0.5], ["Rh", "2h", 0.5, 0.5, 0.2439]], "relaxed_in": "r²SCAN", "before_relaxation": {"source": "a calculated one from the Alexandria database", "space_group": "P4/mmm", "cell": {"a": 2.701, "c": 7.49}, "sites": [["Fe", "1a", 0, 0, 0], ["Ru", "1b", 0, 0, 0.5], ["Rh", "2h", 0.5, 0.5, 0.2469]]}}, "values": {"formation_energy_eV_per_atom": -0.026, "energy_above_hull_meV_per_atom": 96, "cohesive_energy_eV_per_atom": 5.49, "band_gap_eV": 0.0, "states_at_fermi_level_per_eV_per_atom": 0.72, "unenhanced_sommerfeld_coefficient_mJ_per_K2_per_mol_of_atoms": 1.71, "density_g_per_cm3": 11.29, "volume_Å3_per_atom": 13.34, "magnetic_order": "antiferromagnetic", "kind_of_order_is_decided_in_this_method": true, "net_moment_μB_per_formula_unit": 0.0, "dimensions_of_bonding": 3, "is_polar": false, "nearest_neighbours_Å": {"Fe–Rh": 2.62, "Ru–Rh": 2.68}, "neighbours": {"Fe": "8 Rh at 2.62 Å and 4 Fe at 2.70 Å [cuboctahedron]", "Ru": "8 Rh at 2.68 Å and 4 Ru at 2.70 Å [cuboctahedron]", "Rh": "4 Fe at 2.62 Å, 4 Ru at 2.68 Å and 4 Rh at 2.70 Å [cuboctahedron]"}, "shortest_distances_of_other_pairs_Å": {"Fe–Ru": 3.67}, "lowest_mixture_of_other_formulas": [{"formula": "FeRh", "space_group": "Pm-3m", "share_of_atoms": 0.5, "formation_energy_eV_per_atom": -0.235, "structure_is_from": "the Materials Project"}, {"formula": "RuRh", "space_group": "P-3m1", "share_of_atoms": 0.5, "formation_energy_eV_per_atom": -0.008, "structure_is_from": "Alexandria"}], "energy_above_that_mixture_meV_per_atom": 96}, "notes_on_the_results": {"notes": ["Against the structure on which the magnetic orders were first compared, the lowest one's relaxation strains the crystal by up to 1.6% and shifts atoms by up to 0.04 Å."]}, "run_times": {"relaxation_and_ground_state": ["The learned potential PET-OMat, first guess at the structure, which DFT may not use (4 atoms): 15 s on 4 vCPUs (AMD EPYC).", "r²SCAN single point, 14 runs: from 6 s (4 atoms, 864 k-points, light settings) to 27 s (8 atoms, 800 k-points, spin-polarised) on 4 vCPUs (AMD EPYC), summing to 3.1 min.", "r²SCAN single point, 3 runs (16 atoms, spin-polarised, light settings): from 13 s (256 k-points) to 16 s (384 k-points) on 16 vCPUs (AMD EPYC), summing to 42 s.", "r²SCAN relaxation (4 atoms, 726 k-points, spin-polarised, 5 steps): 14 s on 4 vCPUs (AMD EPYC).", "r²SCAN relaxation, 4 runs (spin-polarised): from 11 s (8 atoms, 360 k-points, 6 steps) to 21 s (4 atoms, 3,888 k-points, 5 steps) on 16 vCPUs (AMD EPYC), summing to 61 s.", "r²SCAN single point with band energies (8 atoms, 800 k-points, bands at 184 k-points, spin-polarised): 17 s on 16 vCPUs (AMD EPYC).", "Together these used 46 vCPU-minutes."]}}